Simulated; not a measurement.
{"formula": "Rh2Zn2Si", "space_group": "P4/mbm", "property": "Bader charges", "method": {"name": "r²SCAN, with Bader's analysis of the density", "program": "our DFT code", "known_error": "In our tests on over 100 crystals, our DFT code's and VASP's mean charges of an element differed by 0.01 e in the median, and by about 0.3 e at most, in perchlorates, where our DFT code's match a calculation with all the electrons."}, "notes": ["A Bader charge is not an oxidation state: in a salt it's usually smaller, and in an alloy it also counts how the atoms share the space.", "Our own script averages the atoms' charges, and gives any maximum of the density on a bond between two like atoms of a non-metal or metalloid to those atoms.", "Electrons between the atoms, as in an electride, count as an atom's unless the density has a maximum there."], "structure": {"cell": {"a": 6.05, "c": 3.971}, "sites": [["Rh", "4g", 0.157, 0.657, 0], ["Zn", "4h", 0.3497, 0.8497, 0.5], ["Si", "2a", 0, 0, 0]], "relaxed_in": "r²SCAN", "starting_structure": "a calculated one from the Alexandria database"}, "values": {"mean_charges_e": {"Rh": -1.02, "Zn": 0.44, "Si": 1.15}, "mean_basin_volumes_Å3": {"Rh": 18.2, "Zn": 12.4, "Si": 11.4}}, "ground_state": {"method": "r²SCAN", "program": "our DFT code", "energy_above_hull_meV_per_atom": 107, "magnetic_order": "none"}, "run_times": {"this_property": ["Our DFT code, r²SCAN single point with Bader charges (10 atoms, 576 k-points): 42 s on 4 vCPUs (Intel Xeon)."]}}